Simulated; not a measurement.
{"formula": "LiCa3RuO6", "space_group": "R-3c", "property": "electric field gradients and quadrupole couplings", "method": {"name": "r²SCAN", "program": "dft", "known_error": "In our tests on 74 crystals, none a known magnet or with a U, 83 quadrupole couplings lay typically 10% from the measured ones, but small ones can be far off, and in four salts with nearly degenerate d orbitals Fe's Mössbauer splittings were mostly 1.6 to 3 times too large."}, "notes": ["The gradients are for atoms at rest. Vzz is the tensor's principal value of largest size. A coupling is the size of eQVzz/h, for the isotope's tabulated quadrupole moment Q (Stone, IAEA, INDC(NDS)-0833, 2021).", "The gradients are those of the magnetic state, whose order, uneven filling of the orbitals or slight distortion can give a site a gradient or an asymmetry that the structure's symmetry forbids. Where it makes a site's atoms differ, the largest is given. An NQR line leaves out the hyperfine field of that order, which would split it.", "The remaining notes are on the crystal's structure and ground state.", "r²SCAN can choose the wrong magnetic order, or give one to a crystal that really has none."], "caution": "The crystal's structure or ground state is in some doubt; see the notes after the results.", "structure": {"cell": {"a": 9.213, "c": 10.705}, "sites": [["Li", "6a", 0, 0, 0.25], ["Ca", "18e", 0.3567, 0, 0.25], ["Ru", "6b", 0, 0, 0], ["O", "36f", 0.0281, 0.1842, 0.3939]], "relaxed_in": "r²SCAN", "starting_structure": "a calculated one from the Materials Project"}, "values": {"sites": {"Li": {"Vzz_1e21_V_per_m2": -0.023, "asymmetry": 0.0, "Vzz_axis": "along c", "isotope": "7Li", "quadrupole_coupling_size_MHz": 0.023, "highest_NQR_line_MHz": 0.011}, "Ca": {"Vzz_1e21_V_per_m2": -1.6, "asymmetry": 0.32, "isotope": "43Ca", "quadrupole_coupling_size_MHz": 1.57, "highest_NQR_line_MHz": 0.334}, "Ru": {"Vzz_1e21_V_per_m2": -0.34, "asymmetry": 0.0, "isotope": "101Ru", "quadrupole_coupling_size_MHz": 3.8, "highest_NQR_line_MHz": 1.14}, "O": {"Vzz_1e21_V_per_m2": 5.3, "asymmetry": 0.06, "isotope": "17O", "quadrupole_coupling_size_MHz": 3.28, "highest_NQR_line_MHz": 0.983}}}, "ground_state": {"method": "r²SCAN", "program": "dft", "energy_above_hull_meV_per_atom": 0, "magnetic_order": "antiferromagnetic"}, "notes_on_the_results": {"notes": ["The remaining notes are on the crystal's structure and ground state.", "Without a U, the gap in r²SCAN of a compound with moments on an open d shell can be several times too narrow.", "The ground state leaves out spin–orbit coupling, which is strong on Ru, and can change or remove the moments, and with them the order and any gap."]}, "run_times": {"this_property": ["r²SCAN single point with electric field gradients (22 atoms, 175 k-points, spin-polarised): 18 s on 16 vCPUs (AMD EPYC)."]}}